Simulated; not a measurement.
{"formula": "RbZn4(BO3)3", "space_group": "P2/c", "property": "effective masses", "method": {"name": "r²SCAN without spin–orbit coupling or phonons, as the bare bands' conductivity masses, averaged over each edge's carriers at 300 K", "program": "The DFT code and BoltzTraP2 26.3.1", "known_error": "We have no test on bands as narrow as its holes', whose masses depend strongly on the functional, and whose real carriers often hop as small polarons, while in our tests the electrons' masses of 12 semiconductors were 8% off HSE06's."}, "notes": ["A carrier's mass is the harmonic mean over directions.", "The distance to the next band is the least at one k-point, among the states within 0.1 eV of the edge.", "Coordinates of k are in the reciprocal axes of the conventional cell.", "The remaining notes are on the crystal's structure and ground state.", "The gap in r²SCAN is typically 20 to 30% too narrow, by our tests."], "structure": {"cell": {"a": 6.854, "b": 5, "c": 12.696, "beta": 92.46}, "sites": [["Rb", "2e", 0, 0.2289, 0.25], ["Zn", "4g", 0.209, 0.3348, 0.5609], ["Zn", "4g", 0.487, 0.1494, 0.1246], ["B", "2f", 0.5, 0.6538, 0.25], ["B", "4g", 0.1897, 0.1531, 0.9535], ["O", "2f", 0.5, 0.3773, 0.25], ["O", "4g", 0.0436, 0.2525, 0.8914], ["O", "4g", 0.2628, 0.1057, 0.4381], ["O", "4g", 0.2737, 0.2956, 0.0378], ["O", "4g", 0.4065, 0.2087, 0.669]], "relaxed_in": "r²SCAN", "starting_structure": "a measured one from the Crystallography Open Database"}, "values": {"electron_mass_mₑ": 0.48, "electron_masses_by_direction_mₑ": {"at 8° from [101]": 0.53, "across that direction": 0.46}, "electron_density_of_states_mass_mₑ": 0.47, "effective_density_of_conduction_states_at_300_K_per_cm3": 8.2e+18, "conduction_bottom_at": "Γ", "distance_to_the_next_conduction_band_eV": 0.87, "hole_mass_mₑ": 4.0, "hole_masses_by_direction_mₑ": {"at 2° from the normal to the bc plane": 2.3, "along b": 3.8, "at 2° from c": 18}, "hole_density_of_states_mass_mₑ": 9.6, "effective_density_of_valence_states_at_300_K_per_cm3": 7.4e+20, "valence_top_at": "zone-boundary point k = (0.5, 0.5, −0.5)", "distance_to_the_next_valence_band_eV": 0.0}, "ground_state": {"method": "r²SCAN", "program": "dft", "energy_above_hull_meV_per_atom": 4, "magnetic_order": "none"}, "notes_on_the_results": {"notes": ["Two bands meet at the valence top."]}, "run_times": {"this_property": ["r²SCAN single point with band energies, 6 runs (34 atoms, 24 k-points): from 13 s (bands at 26 k-points) to 50 s (bands at 320 k-points) on 16 vCPUs (AMD EPYC), summing to 2.9 min.", "r²SCAN single point with band energies (34 atoms, 24 k-points, bands at 1 k-point): 18 s on 4 vCPUs (AMD EPYC).", "BoltzTraP2, band interpolation and Boltzmann transport (34 atoms, 7 bands, 569 irreducible k-points): 20 s on 4 vCPUs (Intel Xeon).", "Together these used 49 vCPU-minutes."]}}